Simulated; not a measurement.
{"title": "Diffusion of Os through RhAl, by Al vacancies", "series": ["Guests in RhAl, on the Al site", "Os in intermetallic compounds, on a host atom's site"], "method": "Plane-wave PAW DFT in our DFT code, in a neutral periodic cell of the ideal crystal, of fixed size, at 0 K, with no zero-point energy or spin–orbit coupling. The learned potential PET-OMat-S 1.0 proposed starting structures, and gives none of the values. r²SCAN relaxed them with quicker settings: a 2×2×2 k-mesh, a smearing of 0.2 eV, coarser grids, larger cores for a host's late metals, and plane waves that fade out around 390 eV. r²SCAN's energies are single points at those structures, on a 8×8×8 mesh (interpolated from a coarser one) with that cutoff at 570 eV and a search for lower electronic and magnetic states, and are extrapolated from a smearing of 0.1 eV to none. PBEsol, RPBE and optB86b-vdW gave single points on the coarse mesh, with spin only where r²SCAN has moments and with those structures stretched to each one's own lattice, and take r²SCAN's correction for the mesh.", "search": "The potential found 13 forms and tried 77 paths between them. r²SCAN then made 13 relaxations, screened the saddles that could matter by single points, and made 5 climbing-image elastic bands, from bent starts. No saddle's vibrations were calculated. The search allows one vacancy, within 5.4 Å of the guest, and at most one host atom on a wrong site, so it leaves out clusters of vacancies. This is diffusion through the perfect lattice, while in a real film grain boundaries are often much faster.", "definitions": "The migration barrier is the highest saddle of the lowest path found on which the guest can travel without end, over the defect's lowest form. The pair has to travel as a whole, so the vacancy must also get round the guest, or leave it and come back. A binding energy is positive where the two attract. The activation energies are the highest saddle over the lone guest on its site, with and without the cost of making the vacancy, and hold at low temperature while few guests are paired. But where a vacancy costs less than the binding energy, most guests on these sites are paired in equilibrium, so the one with equilibrium vacancies counts from the pair, and equals the migration barrier. Clusters aren't allowed for. A guest that prefers another sort of site has to pay that difference too. A removed host atom goes to a reservoir at either of two limits. Each is where the host meets that pure element (face-centred cubic Rh; face-centred cubic Al) or, if that comes first, where the other element's vacancies cost nothing. Each method has its own limits, which are named as in r²SCAN. These are outer bounds, which ignore antisites, the host's other compounds and any that the guest would form. A relaxation volume is by how much the defect would swell a free crystal, and directions are on the conventional cell's three axes.", "known_errors": "Against measurements, the main method's activation energies with equilibrium vacancies, taken at a pure element's chemical potential or midway between the two and not at these records' narrower limits, were 51% off on average (2.25 eV, and at worst 101% too high, for Mo in MoSi₂) for 10 cases in TiC, ZrC, NbC, NiAl, MoSi₂, TiSi₂, CoSi₂ and TiN, and 9 were too high. That misses our mark for the values. The other functionals erred alike. The cell's size and the search's limits explain a part. The rest, which wasn't tested, is probably that real samples are off stoichiometry, and diffuse by clusters of defects or along boundaries. So diffusion in a real film may be many decades faster. The barrier wasn't checked apart from the other terms. In tests, a final mesh 1.6 times as dense moved 9 barriers by 0.01 eV on average (0.4% of their size, and 0.03 eV at most), and 21 vacancies' formation energies by 0.03 eV on average (1.4% of their size, and 0.13 eV at most). Cells of twice the size moved 14 barriers by 0.09 eV on average (3.0% of their size, and 0.39 eV at most), and 12 vacancies' formation energies by 0.07 eV on average (2.3% of their size, and 0.29 eV at most). VASP in our DFT code's place moved 7 barriers by 0.01 eV on average (0.3% of their size, and 0.02 eV at most), and 4 vacancies' formation energies by 0.01 eV on average (0.3% of their size, and 0.02 eV at most). The search can miss a lower path or form. Of 53 routes that a test searched again, twice as hard and with other potentials, 4 ended with a saddle or a resting form over 0.1 eV lower, and 2 with one that much higher, by up to 23% of the barrier. Binding energies are less sure in proportion. The denser mesh moved 7 of them by 0.03 eV on average (9% of their size, and 0.06 eV at most), and the larger cells moved 10 by 0.04 eV (10%, and 0.14 eV at most).", "doubts": ["Some of these results are doubtful; see the notes after them."], "host": {"name": "RhAl", "structure": "CsCl type", "space_group": "Pm-3m (221)", "r²SCAN lattice constants, Å": [2.979, 2.979, 2.979], "r²SCAN bulk modulus, GPa": 213, "supercell": "108 sites, at least 12.64 Å from their images", "formation energy, eV per atom": {"r²SCAN": -1.16, "PBEsol": -1.09, "RPBE": -1.06, "optB86b-vdW": -1.07}, "r²SCAN mean Bader charges, e": {"Rh": -2.14, "Al": 2.14}, "r²SCAN chemical potentials, in eV from the pure elements'": {"Rh-rich (where Al vacancies cost nothing)": {"Rh": -0.2, "Al": -2.13}, "Al-rich (where Rh vacancies cost nothing)": {"Rh": -1.99, "Al": -0.34}}}, "values": {"migration barrier, eV": {"PBEsol": 2.53, "RPBE": 2.3}, "vacancy's formation energy, eV": {"against pure Al": {"r²SCAN": 2.13, "PBEsol": 2.22, "RPBE": 1.89, "optB86b-vdW": 2.02}, "Rh-rich (where Al vacancies cost nothing)": {"r²SCAN": 0.0, "PBEsol": 0.05, "RPBE": 0.0, "optB86b-vdW": 0.0}, "Al-rich (where Rh vacancies cost nothing)": {"r²SCAN": 1.78, "PBEsol": 1.98, "RPBE": 1.59, "optB86b-vdW": 1.73}}, "activation energy with equilibrium vacancies, eV": {"Rh-rich (where Al vacancies cost nothing)": {"PBEsol": 2.53, "RPBE": 2.3}, "Al-rich (where Rh vacancies cost nothing)": {"PBEsol": 3.86, "RPBE": 3.31, "optB86b-vdW": 3.49}}, "r²SCAN binding energy of a pair 5.16 Å apart, partly with the quicker settings, eV": 0.0, "the path's highest hop that moves the guest": {"in which": "the guest moves 2.21 Å", "its top over the lowest pair, eV": {"r²SCAN": 2.35, "PBEsol": 2.14, "RPBE": 2.05, "optB86b-vdW": 2.09}}, "directions": "That barrier is for travel in all three dimensions."}, "rates": {"about": "Each is log₁₀ of a rate in s⁻¹, as ν exp(−E/kT) with that functional's energy. ν is 6.5 THz, the frequency in a sine-shaped well of the limiting hop's r²SCAN height, length and mass. That leaves out the entropy and the number of equivalent hops, which can add two or more decades, and an error of 0.1 eV is 0.75 decades at 400 °C.", "one pair's passages over the highest saddle": {"100 °C": {"r²SCAN": -20.3, "PBEsol": -21.4, "RPBE": -18.3, "optB86b-vdW": -20.3}, "400 °C": {"r²SCAN": -5.6, "PBEsol": -6.1, "RPBE": -4.4, "optB86b-vdW": -5.5}, "800 °C": {"r²SCAN": 1.3, "PBEsol": 0.9, "RPBE": 2.0, "optB86b-vdW": 1.3}}}, "the lowest form, in r²SCAN": {"form": "The guest is on a site of Rh, 0.03 Å from its centre. Empty or shared site: Al (2.5 Å from the guest). An atom of Rh (2.6 Å from the guest) stands on a site of Al.", "guest's nearest atoms' distances, Å": {"Al": [2.54, 2.54, 2.54, 2.55, 2.56, 2.56], "Rh": [2.56, 2.98, 2.98, 2.98, 3.04, 3.04, 3.04]}, "guest's Bader charge, e": -2.24, "guest's Bader volume, Å³": 24.3, "guest's moment, μB": 0.0, "relaxation volume, Å³": -3.3, "atoms around the guest (x y z from it, Å)": "Al -1.47 1.47 1.44; Al 1.45 1.48 -1.47; Al -1.48 -1.45 -1.47; Al 1.50 -1.50 -1.42; Al 1.50 1.42 1.50; Al -1.42 -1.50 1.50; Rh 1.48 -1.48 1.48; Rh 0.02 2.98 0.02; Rh -2.98 -0.02 0.02; Rh 0.02 -0.02 -2.98; Rh -0.04 0.04 3.04; Rh 3.04 0.04 -0.03; Rh -0.04 -3.04 -0.03"}, "the highest saddle, in r²SCAN": {"on a hop in which": "an atom of Al moves 2.87 Å", "that atom's nearest atoms' distances, Å": {"Rh": [2.3, 2.3, 2.34, 2.34]}, "guest's nearest atoms' distances, Å": {"Rh": [2.6, 2.6, 2.61, 2.61, 2.65, 2.65, 2.71, 2.71], "Al": [2.84, 3.0, 3.05, 3.05, 3.06, 3.06]}, "guest's Bader charge, e": -0.13, "guest's Bader volume, Å³": 16.4, "guest's moment, μB": 1.6, "relaxation volume, Å³": 5.3, "atoms around the guest (x y z from it, Å)": "Rh 1.40 1.53 -1.56; Rh 1.40 -1.53 -1.56; Rh 1.27 1.79 1.41; Rh 1.27 -1.79 1.41; Rh -1.63 -1.53 1.43; Rh -1.63 1.53 1.43; Rh -1.62 -1.50 -1.57; Rh -1.62 1.50 -1.57; Al -0.02 0.00 2.84; Al -0.09 0.00 -3.00; Al -0.15 3.05 -0.13; Al -0.15 -3.05 -0.13; Al -3.06 0.00 -0.07; Al 2.71 0.00 1.43"}, "path": {"about": "Energies here are r²SCAN's with the quicker settings, over form A, which is the lowest with the final ones. These hops can be repeated without end, and each round advances the guest by 4.21 Å along [1 1 0] on average.", "forms": {"A": {"energy, eV": 0.0, "form": "The guest is on a site of Rh, 0.03 Å from its centre. Empty or shared site: Al (2.5 Å from the guest). An atom of Rh (2.6 Å from the guest) stands on a site of Al."}, "B": {"energy, eV": 0.07, "form": "The guest is on a site of Rh, 0.02 Å from its centre. Empty or shared site: Al (2.6 Å from the guest). An atom of Rh (2.6 Å from the guest) stands on a site of Al."}, "C": {"energy, eV": 1.86, "form": "The guest is on a site of Al, 0.38 Å from its centre. Empty or shared site: Rh (2.2 Å from the guest). An atom of Rh (3.5 Å from the guest) stands on a site of Al."}, "D": {"energy, eV": 0.5, "form": "The guest is on a site of Al, 0.03 Å from its centre. Empty site: Al (4.2 Å from the guest)."}, "E": {"energy, eV": 0.5, "form": "The guest is on a site of Al, 0.05 Å from its centre. Empty site: Al (2.9 Å from the guest)."}}, "hops": [{"from": "A", "to": "B", "in which": "an atom of Al moves 2.87 Å", "top, eV": 2.23}, {"from": "B", "to": "C", "in which": "the guest moves 2.21 Å", "top, eV": 2.34}, {"from": "C", "to": "D", "in which": "an atom of Rh moves 2.16 Å", "top, eV": 2.12}, {"from": "D", "to": "E", "in which": "an atom of Al moves 2.87 Å", "top, eV": 2.43}, {"from": "E", "to": "D", "in which": "an atom of Al moves 2.87 Å", "top, eV": 2.43}, {"from": "D", "to": "C", "in which": "an atom of Rh moves 2.16 Å", "top, eV": 2.12}, {"from": "C", "to": "B", "in which": "the guest moves 2.21 Å", "top, eV": 2.34}, {"from": "B", "to": "A", "in which": "an atom of Al moves 2.87 Å", "top, eV": 2.23}]}, "notes_on_the_results": {"doubts": ["A host atom's hop limits the path, and atoms can take wrong sites well under its top. Cycles with two host atoms on wrong sites weren't tried, so the barrier is an upper bound.", "The host's atoms are arranged otherwise in the lowest pair than round the lone vacancy. The other methods take r²SCAN's choice for each, which may itself make their binding energies differ."]}, "run_times": ["r²SCAN relaxation of the perfect supercell, in our DFT code (108 atoms): 87 s on 16 vCPUs (AMD EPYC).", "r²SCAN single points at the full cutoff, on the fine mesh with a search for lower electronic states, and on the coarse mesh, in our DFT code, 8 runs (107 to 108 atoms): 35 to 60 s each on one H100.", "single points in PBEsol, RPBE, optB86b-vdW, in our DFT code, 4 runs (107 to 108 atoms): 10 to 64 s each on one H100.", "relaxations of a reference crystal or molecule in each functional, in our DFT code, 8 runs (1 to 2 atoms): 6 to 71 s each on 8 vCPUs (AMD EPYC, AMD EPYC 9755, Intel Xeon).", "a search for forms and paths with the learned potential PET-OMat-S 1.0, which only proposes structures (107 atoms): 724 s on 8 vCPUs (AMD EPYC).", "a stretch of the search for the lowest path, which is many r²SCAN relaxations and elastic bands, in our DFT code (107 atoms): 260 s on one H100.", "a search for single sites' forms with the learned potential PET-OMat-S 1.0, which only proposes structures, 2 runs (107 to 108 atoms): 36 to 154 s each on 4 vCPUs (AMD EPYC, Intel Xeon).", "r²SCAN relaxations of one site, in our DFT code, 2 runs (107 to 108 atoms): 57 to 167 s each on 8 vCPUs (AMD EPYC, AMD EPYC 9755)."]}